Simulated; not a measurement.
{"formula": "CsBaVS4", "space_group": "Pnma", "property": "effective masses", "method": {"name": "r²SCAN+rVV10 without spin–orbit coupling or phonons, as the bare bands' conductivity masses, averaged over each edge's carriers at 300 K", "program": "The DFT code and BoltzTraP2 26.3.1"}, "notes": ["A carrier's mass is the harmonic mean over directions.", "The distance to the next band is the least at one k-point, among the states within 0.1 eV of the edge.", "Spin–orbit coupling splits a degenerate valence top, and can make the holes' density-of-states mass lighter.", "Coordinates of k are in the reciprocal axes of the conventional cell.", "The remaining notes are on the crystal's structure and ground state.", "The gap in r²SCAN+rVV10 is typically 20 to 30% too narrow, by our tests."], "caution": "Some of these results are doubtful; see the notes after them.", "structure": {"cell": {"a": 11.838, "b": 6.819, "c": 10.017}, "sites": [["Cs", "4c", 0.0657, 0.25, 0.1313], ["Ba", "4c", 0.1524, 0.25, 0.5941], ["V", "4c", 0.3289, 0.25, 0.8802], ["S", "4c", 0.4203, 0.25, 0.0647], ["S", "4c", 0.4395, 0.25, 0.7103], ["S", "8d", 0.2226, -0.0021, 0.8662]], "relaxed_in": "r²SCAN+rVV10", "starting_structure": "a calculated one from the Materials Project"}, "values": {"electron_mass_mₑ": 3.6, "electron_masses_by_direction_mₑ": {"along b": 2.1, "along a": 5.7, "along c": 6.0}, "electron_density_of_states_mass_mₑ": 4.6, "effective_density_of_conduction_states_at_300_K_per_cm3": 2.5e+20, "conduction_bottom_at": "near k = (0, 0, 0.3)", "distance_to_the_next_conduction_band_eV": 0.0, "hole_mass_mₑ": 1.3, "hole_masses_by_direction_mₑ": {"along b": 0.65, "along a": 1.5, "along c": 16}, "hole_density_of_states_mass_mₑ": 2.9, "effective_density_of_valence_states_at_300_K_per_cm3": 1.3e+20, "valence_top_at": "near k = (0, 0, 0.3)", "distance_to_the_next_valence_band_eV": 0.0}, "ground_state": {"method": "r²SCAN+rVV10", "program": "dft", "energy_above_hull_meV_per_atom": 0, "magnetic_order": "none"}, "notes_on_the_results": {"notes": ["Two bands meet at the valence top."], "on_the_method": {"known_error": "We have no test on bands as narrow as its electrons', whose masses depend strongly on the functional, and whose real carriers often hop as small polarons, while in our tests the holes' masses of nine semiconductors were 13% off HSE06's."}}, "run_times": {"this_property": ["r²SCAN+rVV10 single point with band energies, 6 runs (28 atoms, 12 k-points): from 18 s (bands at 20 k-points) to 97 s (bands at 320 k-points) on 16 vCPUs (AMD EPYC), summing to 6.0 min.", "r²SCAN+rVV10 single point with band energies (28 atoms, 12 k-points, bands at 1 k-point): 19 s on 4 vCPUs (AMD EPYC).", "BoltzTraP2, band interpolation and Boltzmann transport (28 atoms, 13 bands, 432 irreducible k-points): 6 s on 4 vCPUs (Intel Xeon).", "Together these used 98 vCPU-minutes."]}}